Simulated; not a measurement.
{"film": "amorphous In–Ga–Zn oxide (In:Ga:Zn = 1:1:4)", "defect": "one H in an oxygen vacancy", "method": "Plane-wave PAW DFT in VASP 6.6.1, with the potentials In_d, Ga_d_GW, Zn, O and H, at 450 eV, in a periodic amorphous cell of about 72 metal atoms, made self-consistent at the one k-point (¼, ¼, ¼). Each run begins with a rough one in PBEsol, which in a charged cell gives a BRMIX warning, as it starts from neutral atoms. Every run is a single point at a structure that r²SCAN relaxed in our DFT code, in a cell that a learned potential had quenched. A defect's structure is a minimum from a search about one site. It needn't be the lowest there, nor its charge the stable one. The cell has one defect for about 100 O, and a uniform background cancels any charge. Its O are matched to the perfect film's by the least movement, which also names any vacant site, and a distance from the defect is from the nearest of that site and its H. r²SCAN and LAK are meta-GGAs, and HSE06 is a screened hybrid. A quadrupole coupling, as NMR sees it, is C_Q = eQV_zz/h, where V_zz is the largest principal value in size of the electric field gradient at the nucleus, with the atoms at rest and no spin. η is that tensor's asymmetry, from 0 to 1, and near 1 the sign of C_Q means little. Q is 2.85783 for ²H, −25.58 for ¹⁷O, 772 for ¹¹⁵In, 107 for ⁷¹Ga and 122 for ⁶⁷Zn, in mb (Pyykkö, Mol. Phys. 116, 1328, 2018), the last good to 8%. The cores are frozen, so their polarisation is left out. The atoms described are any H, any hydroxyl's O, the nearest metal to any H on metal and, where electrons are trapped, the nearby metal or pair of metals whose spheres gain most s electrons in r²SCAN. Beside an H, those must also match the metals that hold the electrons in our DFT code. If that leaves no O or no metal, the most changed one is added, which is that within 4 Å whose 1s level the defect moves most, up or down. In, Ga and Zn count as bonded to O within 2.65, 2.35 and 2.5 Å, and to H within 2.45, 2.2 and 2.25, and H to O within 1.3.", "film's_making": "The film is modelled by 6 cubic, periodic and stoichiometric cells of 156 atoms, with no surface and no hydrogen of their own. A learned potential cooled each from a melt, at 10 K/ps from 1,900 to 700 K, at no pressure. 2 more of this film's cells were dropped for beginning to crystallise. r²SCAN relaxed the cells to zero pressure, though a cube keeps a shear stress of about 1 GPa, and aged them: it put a vacancy (neutral, and +2) or a proton at each O, or a hydride beside each metal atom, relaxed, undid that and relaxed again, and kept any form that was over 0.04 eV lower with no O–O or metal–metal bond. A wider search can still find lower ones. A sputtered or ALD film isn't made so, and its structure may differ.", "known_errors": "Against PySCF's r²SCAN with all electrons in 11 small molecules, the gradients at In, Ga and Zn were on average 10 to 12% too small with the usual potentials, and 2 to 4% with semicore ones, which free the next s and p shells. With either they were about 4% too small at O, and 3% too large at H. In four cells of amorphous InGaZnO₄, semicore potentials raised In's by 10%, Ga's by 9% and Zn's by 4%. No value here is corrected for that. In five defects' cells with the usual potentials, a cutoff of 600 eV or four k-points moved an element's in r²SCAN by under 1% on average. No larger cell was tried, and no second code has repeated a film.", "lab_check": "Against seven measured couplings of Zn, Ga and O in crystalline oxides and hydroxides, r²SCAN's median miss was 20%, which misses our bar of 15%, LAK's 20% and HSE06's 18%. r²SCAN's were 20 to 26% too small at three Ga, 43% at the one Zn, and up to 17% too large at three O. With semicore potentials, which we tried afterwards, its median miss was 18%. We found none at In or H, or in a film.", "series": "Quadrupole couplings: single H atoms in oxygen vacancies in amorphous In–Ga–Zn oxide (In:Ga:Zn = 1:1:4)", "cell": {"name": "cell 3, site 128", "atoms_with_no_defect": "In12 Ga12 Zn48 O84", "side_Å": 12.46, "film's_density_g/cm³": 5.7}, "charge": "+1", "hydrogen_is": "H on metal", "metals_about_the_vacant_site_in_the_perfect_film": "InZn3", "atoms_within_4_Å_of_the_defect_or_described_below,_by_their_numbers_in_this_cell,_xyz_in_Å": "the vacant site: -0.12 -0.09 0.31; H 155: 0.00 0.00 0.00; Zn 39: 0.73 -1.35 -0.86; Zn 44: -1.41 0.87 -0.77; Zn 62: 0.48 1.43 1.20; In 0: -0.11 -1.49 2.25; O 102: -1.60 1.90 0.91; O 97: 1.58 -1.96 0.84; O 107: 0.58 0.34 2.96; O 118: 1.54 2.35 -0.33; O 75: -2.67 -0.51 -1.09; O 110: -2.17 -0.48 2.43; O 76: -0.51 -2.65 -1.56; O 131: 1.49 -0.89 -2.60; O 104: -0.89 1.91 -2.33; O 94: -1.29 -2.90 1.41; O 125: 2.92 0.54 1.48; Zn 32: -3.12 -1.52 0.76; Ga 23: -2.20 1.40 2.61; Ga 19: -2.21 -1.99 -2.15; Zn 57: 3.50 -1.20 0.85; O 101: 0.25 3.30 2.08; Zn 51: 2.46 -0.35 3.19; In 11: 0.62 3.36 -1.97; O 141: -1.41 -0.96 -3.61", "nuclei": [{"nucleus": "²H of atom 155", "is": "an H on metal", "neighbours_(and_how_many_O_each_metal_has)": "Zn at 1.76 Å (3 O), Zn at 1.83 Å (3 O), Zn at 1.93 Å (4 O); nearest O at 2.64 and 2.65 Å", "C_Q_MHz": {"r²SCAN": 0.035, "LAK": 0.036, "HSE06": -0.037}, "η": {"r²SCAN": 0.99, "LAK": 0.99, "HSE06": 0.99}}, {"nucleus": "¹⁷O of atom 102", "is": "the most changed O within 4 Å", "neighbours_(and_how_many_O_each_metal_has)": "Ga at 1.87 Å (4 O), Zn at 1.98 Å (3 O), Zn at 2.01 Å (5 O), Zn at 2.15 Å (4 O)", "from_the_defect_Å": 2.55, "in_the_perfect_film": "Ga at 1.84 Å (4 O), Zn at 1.92 Å (5 O), Zn at 1.95 Å (4 O)", "moved_from_there_Å": 0.5, "in_the_perfect_film_in_r²SCAN": {"C_Q_MHz": 4.71, "η": 0.79}, "C_Q_MHz": {"r²SCAN": -3.56, "LAK": -3.42, "HSE06": -3.67}, "η": {"r²SCAN": 0.93, "LAK": 0.92, "HSE06": 0.93}}, {"nucleus": "⁶⁷Zn of atom 39", "is": "the nearest metal to an H on metal", "neighbours": "O at 1.93, 1.95 and 2.00 Å; H at 1.76 Å; nearest metal Zn at 3.08 Å", "from_the_defect_Å": 1.76, "in_the_perfect_film": "O at 1.95, 1.95, 1.96 and 2.04 Å; nearest metal In at 3.10 Å", "moved_from_there_Å": 0.04, "in_the_perfect_film_in_r²SCAN": {"C_Q_MHz": -17.1, "η": 0.55}, "C_Q_MHz": {"r²SCAN": 19.4, "LAK": 19.5, "HSE06": 19.7}, "η": {"r²SCAN": 0.63, "LAK": 0.64, "HSE06": 0.66}}], "other_atoms_within_4_Å": {"columns": "the atom (and its neighbours), its distance from the defect in Å, C_Q in MHz in the perfect film in r²SCAN, the same here in r²SCAN, LAK and HSE06, and η here in r²SCAN", "rows": ["Zn 44 (3 O and 1 H, was 4 O) 1.83 9.3 25.8 26.2 26.0 0.36", "Zn 62 (4 O and 1 H, was 5 O) 1.86 -15.8 10.3 10.7 10.6 0.40", "In 0 (5 O, was 6 O) 2.39 -310 -395 -393 -417 0.57", "O 97 (InZn3) 2.58 -0.97 1.73 1.67 1.83 0.78", "O 107 (In2Zn2) 2.78 -2.52 -2.14 -2.09 -2.21 0.90", "O 118 (In2Zn2) 2.83 -3.50 -3.49 -3.35 -3.65 0.87", "O 75 (GaZn3) 2.93 2.46 -2.53 -2.46 -2.60 0.75", "O 110 (In2GaZn) 2.98 -2.18 2.14 2.01 2.25 0.86", "O 76 (GaZn3) 3.12 -2.71 2.46 2.33 2.57 0.89", "O 131 (InGaZn) 3.12 5.13 5.18 4.76 5.42 0.38", "O 104 (InZn3) 3.14 2.16 2.13 1.95 2.27 0.66", "O 94 (InGaZn2) 3.23 3.75 4.30 4.01 4.51 0.29", "O 125 (GaZn2, was GaZn3) 3.32 2.72 -2.97 -2.83 -3.10 0.20", "Zn 32 (6 O) 3.35 14.6 14.9 15.2 14.9 0.73", "Ga 23 (4 O) 3.43 13.0 -10.5 -10.5 -10.9 0.85", "Ga 19 (5 O) 3.67 -12.9 -12.7 -12.9 -13.3 0.58", "Zn 57 (4 O) 3.80 12.4 -13.5 -13.6 -13.8 0.62", "O 101 (InZn3) 3.84 -2.16 -2.24 -2.11 -2.41 0.66", "Zn 51 (4 O) 3.88 19.6 18.4 18.6 18.7 0.55", "In 11 (5 O) 3.95 -124 129 127 135 0.88", "O 141 (In2GaZn) 3.99 1.67 1.78 1.70 1.79 0.48"]}, "run_times": ["r²SCAN ground state, with core levels and field gradients, in VASP, 2 runs (156 atoms): 327 to 456 s each on 16 vCPUs (AMD EPYC, Intel Xeon).", "LAK ground state, with core levels and field gradients, in VASP (156 atoms): 680 s on 16 vCPUs (AMD EPYC).", "HSE06 ground state, with core levels and field gradients, in VASP (156 atoms): 2,384 s on 16 vCPUs (AMD EPYC)."]}